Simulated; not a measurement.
{"formula": "SnHPO3", "space_group": "Cc", "property": "Seebeck coefficient against doping and temperature", "of": {"carriers": "electrons"}, "method": {"name": "Boltzmann equation at a constant relaxation time, on r²SCAN's bands with spin–orbit coupling and without rVV10", "program": "The DFT code and BoltzTraP2 26.3.1", "known_error": "In our only tests with gaps over 1 eV in r²SCAN, on three oxides and TiCoSb, whose gaps reach 2.2 eV, it fell short of all 14 measured coefficients, typically by a third."}, "notes": ["BoltzTraP2 interpolated the bands from 375 k-points that symmetry leaves distinct, and misses further points near the edges by about 1 meV.", "Each mass is that of one parabolic band with as many electrons and the same conductivity or Seebeck coefficient.", "The values without an axis are for grains of all orientations side by side. In so low a symmetry the axes are the conductivity's principal ones, which are found anew at each doping and temperature.", "While one sign of carrier conducts, the coefficient depends on how the relaxation time changes with energy, and not on its length. The second set of values has scattering in proportion to the density of states, which in doped crystals missed measurements by more, nearly always falling short, and sometimes had the wrong sign.", "Doping only moves the Fermi level in the static crystal's bands, which is crude at 10²¹ per cm³. Phonon drag and polarons are left out, and whether the crystal can be so doped or so heated isn't calculated.", "The remaining notes are on the crystal's structure and ground state.", "The gap in r²SCAN+rVV10 is typically 20 to 30% too narrow, by our tests."], "caution": "Some of these results are doubtful; see the notes after them.", "structure": {"cell": {"a": 7.053, "b": 12.112, "c": 4.649, "beta": 122.48}, "sites": [["Sn", "4a", 0, 0.1333, 0], ["H", "4a", 0.055, 0.44, 0.5662], ["P", "4a", 0.3983, 0.1381, 0.8413], ["O", "4a", 0.0363, 0.2803, 0.2772], ["O", "4a", 0.2231, 0.0745, 0.5239], ["O", "4a", 0.2953, 0.1937, 0.0248]], "relaxed_in": "r²SCAN+rVV10", "starting_structure": "a measured one from the Crystallography Open Database"}, "values": {"net_doping_per_cm3": [1e+18, 1e+19, 1e+20, 1e+21], "seebeck_coefficient_microvolt_per_K": {"300 K": [-654, -456, -266, -110], "600 K": [-750, -552, -355, -167], "900 K": [-791, -593, -395, -199]}, "seebeck_coefficient_with_scattering_by_density_of_states_microvolt_per_K": {"300 K": [-587, -389, -201, -85], "600 K": [-701, -503, -309, -142], "900 K": [-760, -561, -365, -180]}, "seebeck_coefficient_by_axis_microvolt_per_K": {"best conducting": {"300 K": [-656, -458, -268, -109], "600 K": [-750, -552, -355, -167], "900 K": [-791, -592, -394, -199]}, "second": {"300 K": [-645, -448, -258, -118], "600 K": [-751, -553, -356, -168], "900 K": [-792, -594, -396, -200]}, "third": {"300 K": [-662, -464, -269, -101], "600 K": [-747, -548, -351, -164], "900 K": [-791, -593, -395, -201]}}, "conductivity_over_relaxation_time_1e18_per_ohm_m_s": {"300 K": [0.014, 0.14, 1.4, 13], "600 K": [0.013, 0.14, 1.3, 13], "900 K": [0.013, 0.13, 1.3, 13]}, "conductivity_over_relaxation_time_by_axis_1e18_per_ohm_m_s": {"best conducting": {"300 K": [0.027, 0.27, 2.7, 27], "600 K": [0.027, 0.27, 2.7, 27], "900 K": [0.026, 0.26, 2.6, 26]}, "second": {"300 K": [0.0096, 0.096, 0.93, 8.9], "600 K": [0.0092, 0.092, 0.92, 9.1], "900 K": [0.009, 0.09, 0.9, 8.9]}, "third": {"300 K": [0.0048, 0.048, 0.49, 4.7], "600 K": [0.0047, 0.047, 0.47, 4.6], "900 K": [0.0046, 0.046, 0.46, 4.5]}}, "fermi_level_above_the_conduction_band_bottom_eV": {"300 K": [-0.13, -0.07, -0.01, 0.09], "600 K": [-0.32, -0.2, -0.08, 0.07], "900 K": [-0.53, -0.35, -0.17, 0.04]}, "conductivity_mass_in_electron_masses": {"300 K": [2.0, 2.0, 2.1, 2.1], "600 K": [2.1, 2.1, 2.1, 2.1], "900 K": [2.1, 2.1, 2.1, 2.2]}, "seebeck_mass_in_electron_masses": {"300 K": [3.5, 3.5, 3.6, 4.0], "600 K": [3.7, 3.7, 3.7, 3.6], "900 K": [3.3, 3.3, 3.3, 3.2]}, "highest_power_factor_over_relaxation_time_1e10_W_per_m_K2_s": {"300 K": 16, "600 K": 37, "900 K": 52}, "doping_at_that_power_factor_per_cm3": {"300 K": 9e+20, "600 K": 1e+21, "900 K": 1e+21}, "seebeck_coefficient_at_that_power_factor_microvolt_per_K": {"300 K": -120, "600 K": -167, "900 K": -199}, "gap_of_these_bands_eV": 3.77}, "ground_state": {"method": "r²SCAN+rVV10", "program": "dft", "energy_above_hull_meV_per_atom": 6, "magnetic_order": "none"}, "notes_on_the_results": {"notes": ["The bands have a gap of 3.77 eV, against a gap of 3.82 eV without spin–orbit coupling.", "Within 0.3 eV of their bottom, the conduction bands have minima at a point near k = (0.2, 0.13, −0.56) (2 valleys, in one spin–orbit branch), at a point near k = (0.14, 0.36, 0.44) (2 valleys, in one spin–orbit branch, 0.05 eV higher), at the zone-boundary point k = (0, 0, 0.5) (one valley, in one spin–orbit branch, 0.09 eV higher) and at Γ (one valley, 0.28 eV higher). Here k is in the reciprocal axes of the conventional cell. Valleys with a barrier of under 15 meV between them count as one. Where the coupling parts the spins, a valley that is named for a point may lie beside it.", "The highest power factor is sought among the dopings of 10¹⁷ to 10²¹ per cm³ that give the coefficient the carriers' own sign, and leave the Fermi level within 0.5 eV of the gap. At 600 and 900 K it is still rising at one of those limits."]}, "run_times": {"this_property": ["r²SCAN single point, 2 runs (12 atoms): 9 s (60 k-points) and 21 s (216 k-points) on 4 vCPUs (AMD EPYC).", "r²SCAN single point with band energies (12 atoms, 60 k-points, bands at 119 k-points): 11 s on 16 vCPUs (AMD EPYC).", "r²SCAN single point with band energies, 2 runs (12 atoms, 60 k-points): 11 s (bands at 17 k-points) and 14 s (bands at 32 k-points) on 4 vCPUs (AMD EPYC).", "r²SCAN+SOC single point with band energies, 3 runs (12 atoms, 60 k-points): from 11 s (bands at 48 k-points) to 69 s (bands at 293 k-points) on 16 vCPUs (AMD EPYC), summing to 1.7 min.", "BoltzTraP2, band interpolation and Boltzmann transport (12 atoms, 8 bands, 375 irreducible k-points): 8 s on 4 vCPUs (AMD EPYC).", "BoltzTraP2, band interpolation and search for valleys (12 atoms, 8 bands, 375 irreducible k-points): 5 s on 4 vCPUs (AMD EPYC).", "Together these used 35 vCPU-minutes."]}}